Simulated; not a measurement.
{"formula": "Ce3Sb2N2", "space_group": "C2/m", "property": "spin–orbit splittings at the band edges", "method": {"name": "r²SCAN with spin–orbit coupling", "program": "dft", "known_error": "In our tests on 11 semiconductors with no atom heavier than tellurium, r²SCAN's split-off energies were typically 5% under the measured ones (in Carrier and Wei, arXiv:cond-mat/0403409), while its gaps are usually too narrow, and its spin splittings have had only one test against measurement (Sakano et al., arXiv:1205.3005)."}, "notes": ["The bands, and so the gap, were made self-consistent with spin–orbit coupling, with no atom moved.", "The crystal has an inversion, which with time reversal keeps every level twofold, so no band's spins are split.", "Coordinates of k are in the reciprocal axes of the conventional cell."], "caution": "The crystal's structure or ground state is in some doubt; see the notes after the results.", "values": {"r²SCAN_gap_without_the_coupling_eV": 0.21, "r²SCAN_gap_with_the_coupling_eV": 0.19, "valence_top_at": "near k = (0, 0.08, 0)", "conduction_bottom_at": "near k = (0.75, 0, −0.04)", "valence_spin_splitting_meV": 0, "valence_spin_splitting_coefficient_α_eV_Å": 0, "conduction_spin_splitting_meV": 0, "conduction_spin_splitting_coefficient_α_eV_Å": 0}, "structure": {"cell": {"a": 12.549, "b": 4.077, "c": 7.495, "beta": 121.94}, "sites": [["Ce", "2a", 0, 0, 0], ["Ce", "4i", 0.1974, 0, 0.7698], ["Sb", "4i", 0.4337, 0, 0.6437], ["N", "4i", 0.2007, 0, 0.0765]], "relaxed_in": "r²SCAN", "starting_structure": "a calculated one from the Alexandria database"}, "ground_state": {"method": "r²SCAN", "program": "dft", "energy_above_hull_meV_per_atom": 38, "magnetic_order": "none"}, "notes_on_the_results": {"notes": ["Without the coupling, neither edge is a threefold level that lies clear of the other bands, so no split-off energy is given.", "The remaining notes are on the crystal's structure and ground state.", "In r²SCAN, a gap as narrow as this crystal's is often half the real one, or less."]}, "run_times": {"this_property": ["r²SCAN+SOC single point with band energies (7 atoms, 108 k-points, with a search for the band edges over many further k-points): 21 s on 16 vCPUs (Intel Xeon)."]}}